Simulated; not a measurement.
{"formula": "Ba2MgWO6", "space_group": "Fm-3m", "property": "point defect", "of": {"defect": "O vacancy"}, "method": {"name": "DD-RSH-CAM supercell at one k-point, with the atoms held where r²SCAN left them after a search in PBEsol, and corrected for its size, with a higher spin's energy counted from its closed shell's by a second code", "program": "VASP 6.6.1, with our DFT code for the band gap and the permittivities, our DFT code for the energy of a higher spin against its closed shell, and pydefect 0.10.1 for the correction", "known_error": "Seven anion vacancies' levels were 0.2 eV from measured ones on average. None of those checks against measurement had a state whose energy was counted from its closed shell's by a second code, as one is here."}, "notes": ["Charges from +2 to 0 were calculated, in a supercell of 60 atoms whose images lie 9.9 Å apart. There, at one mean-value k-point, away from Γ, VASP relaxed six defect structures with PBEsol, and then, with r²SCAN, the best at each charge that the defect held. A relaxation stops, often at its first step in the second functional, once it is predicted to gain under 4 meV more in the first or 8 meV in the second, and that gain is counted. One that runs out of steps may have up to 50 meV left. The size correction (after Kumagai and Oba) uses a static permittivity of 21.", "The remaining notes are on the crystal's structure and ground state.", "In a wide-gap oxide of Ti, V, Nb, Ta, Mo or W, the gap in r²SCAN is typically 0 to 15% below the measured edge of absorption, by our tests."], "caution": "Some of these results are doubtful; see the notes after them.", "values": {"host_band_gap_eV": 5.53, "stable_charges": [2, 1, 0], "further_charges_may_be_stable": true, "transition_levels": [{"charges": "+2/+1", "above_valence_band_eV": 4.07, "below_conduction_band_eV": 1.45}, {"charges": "+1/0", "above_valence_band_eV": 4.35, "below_conduction_band_eV": 1.17}]}, "structure": {"cell": {"a": 8.113}, "sites": [["Ba", "8c", 0.25, 0.25, 0.25], ["Mg", "4a", 0, 0, 0], ["W", "4b", 0.5, 0.5, 0.5], ["O", "24e", 0.262, 0, 0]], "relaxed_in": "r²SCAN", "starting_structure": "a measured one from the Crystallography Open Database"}, "ground_state": {"method": "r²SCAN", "program": "our DFT code", "energy_above_hull_meV_per_atom": 0, "magnetic_order": "none"}, "notes_on_the_results": {"notes": ["VASP then ran DD-RSH-CAM on three of the defect's structures and on the perfect cell, with the atoms held. Those are the states that were stable in r²SCAN or might become so, and the hybrid hasn't tested any other charge. The valence-band top is the perfect cell's highest level, moved by r²SCAN's step from its k-point to the true top, and the gap of 5.5 eV is DD-RSH-CAM's by our DFT code. These values leave out spin–orbit coupling, which narrows the ground state's gap by 0.03 eV. DD-RSH-CAM's share of exact exchange falls from 100% at short range to 24% at long range, which is the inverse of the crystal's electronic permittivity, and is half way between at 0.3 Å. Where a band edge is made of d levels whose shell isn't full, DD-RSH-CAM's gap can be far too wide: by 1 to 3 eV in the monoxides from MnO to NiO (Liu et al., 2020, J. Phys.: Condens. Matter 32, 015502). In our tests it is 0.7 eV too wide in TiO₂, whose shell is empty, and in LiCoO₂, whose cobalt has no moment, it is 6.5 eV where HSE06 gives 4.2.", "As the Fermi level rises through the gap, the defect's charge goes from +2 to +1, then 0. (+2/+1) lies 4.07 eV above the valence-band top and 1.45 eV below the conduction-band bottom. (+1/0) lies 4.35 eV above the valence-band top and 1.17 eV below the conduction-band bottom. No negative state was found to be stable in the gap.", "At a charge of +2, its nearest W (at first 1.93 Å away) moves about 0.25 Å outwards, and its nearest Mg (at first 2.13 Å away) moves about 0.2 Å outwards. At a charge of +1, with one unpaired electron and 49% of the atoms' spin on one W, its nearest W (at first 1.93 Å away) moves about 0.15 Å outwards, and its nearest Mg (at first 2.13 Å away) moves about 0.15 Å outwards. At a charge of 0, with two unpaired electrons and 54% of the atoms' spin on one W, its nearest W (at first 1.93 Å away) moves about 0.05 Å outwards, and its nearest Mg (at first 2.13 Å away) moves about 0.15 Å outwards.", "Where a closed shell's last filled and first empty orbitals lay close in energy and were at least partly localised, our DFT code relaxed it in r²SCAN both without spin and as a triplet. For the charge of 0, where they lay 0.61 eV apart, the triplet was then relaxed in VASP too, and there it lies 0.17 eV lower than the closed shell, and so takes its place. Our DFT code then ran DD-RSH-CAM on both spins, each held at its own structure in r²SCAN. The higher spin's energy is VASP's for the closed shell plus our DFT code's difference, and its atoms' spins are our DFT code's, by Hirshfeld's partition. In DD-RSH-CAM the triplet at 0 is 0.43 eV lower than the closed shell, and takes its place. No state with opposed spins and no net moment was sought.", "No run was made at a negative charge, since the search stops where PBEsol shows no level of the defect's own for more electrons, so such a state isn't ruled out.", "Each charge's spin was chosen at a k-point that splits degenerate levels, and in PBEsol unless another came close there or a triplet was run as above, so a higher one may be the true one."]}, "run_times": {"this_property": ["Our DFT code, r²SCAN DFPT permittivity and Born charges with their ground state (10 atoms, 4×4×4 k-mesh, further k-points of its own for the field's response): 10 s on 4 vCPUs (AMD EPYC).", "Our DFT code, RPA@r²SCAN dielectric matrix at one q-point with its ground state (10 atoms, 4 k-points, 1,198 empty bands, 150 eV screening cutoff): 9 s on 16 vCPUs (AMD EPYC).", "Our DFT code, DD-RSH-CAM single point (10 atoms, 4×4×4 k-mesh): 16 s on 16 vCPUs (AMD EPYC).", "Our DFT code, HSE06 single point (10 atoms, 4×4×4 k-mesh): 11 s on 16 vCPUs (AMD EPYC).", "Our DFT code, r²SCAN single point with band energies (10 atoms, 5×5×5 k-mesh, bands at 4 k-points): 7 s on 4 vCPUs (Intel Xeon Platinum 8488C).", "Our DFT code, r²SCAN DFPT Γ-point phonons, permittivity and Born charges with their ground state (10 atoms, 4×4×4 k-mesh, further k-points of its own for the field's response): 27 s on 4 vCPUs (AMD EPYC).", "pydefect, finite-size charge corrections, 7 runs: 2 to 3 s each on 4 vCPUs (AMD EPYC), summing to 16 s.", "Our DFT code, r²SCAN relaxation of a supercell's atoms, to compare its spins, 2 runs (59 atoms, 1 k-point): 47 s (3 steps) and 3.6 min (spin-polarised, 6 steps) on 4 vCPUs (Intel Xeon).", "Our DFT code, DD-RSH-CAM single point of a supercell, to compare its spins, 2 runs (59 atoms, 1 k-point): 7.4 min and 25 min (spin-polarised) on 4 vCPUs (Intel Xeon).", "Its runs, timed or not, include those on the perfect crystal, and the semilocal search for the defect's structures."]}}